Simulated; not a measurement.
{"formula": "PdAl", "space_group": "Pm-3m", "property": "relaxed structure and ground state", "method": {"name": "PBE0", "program": "dft", "in_general": "The crystal is relaxed with density functional theory in a plane-wave PAW code, using PBE0, a hybrid functional with a quarter of exact exchange, with spin. DFT starts from a learned potential's guess (PET-MAD or PET-OMat) where that lies near the starting structure, and from the starting structure too where the guess goes far. A few collinear magnetic orders are tried wherever a moment survives, and the relaxation keeps the starting symmetry unless such an order lowers it. All this is at 0 K, for perfectly ordered crystals, without zero-point energy, spin–orbit coupling, a Hubbard U or long-range dispersion forces. Here r²SCAN relaxes each crystal first and searches its magnetic orders. PBE0 then relaxes it again on a coarser k-mesh, and its energy is corrected to the usual mesh by the change that r²SCAN shows between the two. In HSE06, where we tested it, that leaves an error of about 2 meV per atom in an insulator, and up to 20 in a metal. Where both functionals give a crystal no moments and a gap of over 0.15 eV, and r²SCAN shows that the coarser mesh displaces its structure, that is corrected in the same way."}, "notes": ["PBE0 began from r²SCAN's result, and ran on a coarser k-mesh. Its energy is corrected to the usual mesh by the change that r²SCAN shows between the two, which in a metal leaves it uncertain by 5 to 20 meV per atom."], "structure": {"cell": {"a": 3.052}, "sites": [["Pd", "1a", 0, 0, 0], ["Al", "1b", 0.5, 0.5, 0.5]], "relaxed_in": "PBE0", "starting_structure": "a calculated one from the Materials Project", "before_relaxation": {"space_group": "Pm-3m", "cell": {"a": 3.051}, "sites": [["Pd", "1a", 0, 0, 0], ["Al", "1b", 0.5, 0.5, 0.5]]}}, "values": {"volume_Å3_per_atom": 14.21, "density_g_per_cm3": 7.8, "formation_energy_eV_per_atom": -1.043, "band_gap_eV": 0.0, "magnetic_order": "none"}, "notes_on_the_results": {"notes": ["Relaxed PdAl: space group Pm-3m, 2 atoms in the primitive cell, 14.21 Å³ per atom, 7.80 g/cm³", "Neighbours: Pd has 8 Al at 2.64 Å and 6 Pd at 3.05 Å. Al has 8 Pd at 2.64 Å and 6 Al at 3.05 Å.", "Formation energy: −1.043 eV per atom, from fcc Pd (space group Fm-3m, ferromagnetic in the lowest state that our search found in PBE0, unlike the real metal) and fcc Al (space group Fm-3m).", "Magnetism: no moments. No lower state with moments came from a search in r²SCAN, or from a start with high spins in PBE0.", "r²SCAN had relaxed the crystal to 14.21 Å³ per atom.", "Band gap (PBE0): none, so it is a metal."]}, "run_times": {"this_calculation": ["r²SCAN single point, 6 runs (2 atoms): from 3 s (2,048 k-points, spin-polarised, light settings) to 9 s (8,788 k-points) on 4 vCPUs, summing to 33 s.", "r²SCAN relaxation, 2 runs (2 atoms): 3 s (3,456 k-points, 2 steps) and 9 s (8,788 k-points, 5 steps) on 4 vCPUs.", "PBE0 single point, 3 runs (2 atoms, 1,458 k-points): from 23 s to 46 s (spin-polarised) on 16 vCPUs, summing to 1.8 min.", "PBE0 relaxation (2 atoms, 1,458 k-points, 2 steps): 35 s on 16 vCPUs (Intel Xeon).", "Together these used 41 vCPU-minutes."]}}